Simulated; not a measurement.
{"formula": "Ba2EuSbO6", "space_group": "C2/m", "property": "relaxed structure and ground state", "method": {"name": "B3LYP", "program": "dft", "in_general": "The crystal is relaxed with density functional theory in a plane-wave PAW code, using B3LYP, a hybrid functional that was fitted to molecules, with a fifth of exact exchange, with spin. DFT starts from a learned potential's guess (PET-MAD or PET-OMat) where that lies near the starting structure, and from the starting structure too where the guess goes far. A few collinear magnetic orders are tried wherever a moment survives, and the relaxation keeps the starting symmetry unless such an order lowers it. All this is at 0 K, for perfectly ordered crystals, without zero-point energy, spin–orbit coupling, a Hubbard U or long-range dispersion forces. Here r²SCAN relaxes each crystal first and searches its magnetic orders. B3LYP then relaxes it again on a coarser k-mesh, and its energy is corrected to the usual mesh by the change that r²SCAN shows between the two. In HSE06, where we tested it, that leaves an error of about 2 meV per atom in an insulator, and up to 20 in a metal. Where both functionals give a crystal no moments and a gap of over 0.15 eV, and r²SCAN shows that the coarser mesh displaces its structure, that is corrected in the same way."}, "notes": ["Eu's 4f electrons are in the valence. Functionals often place such levels poorly, and we haven't tested B3LYP on them."], "caution": "Some of these results are doubtful; see the notes after them.", "structure": {"cell": {"a": 10.476, "b": 6.067, "c": 6.075, "beta": 125.16}, "sites": [["Ba", "4i", 0.2493, 0, 0.7473], ["Eu", "2a", 0, 0, 0], ["Sb", "2d", 0, 0.5, 0.5], ["O", "4i", 0.2671, 0, 0.2292], ["O", "8j", 0.0202, 0.2662, 0.2876]], "relaxed_in": "B3LYP", "starting_structure": "a measured one from the Crystallography Open Database", "before_relaxation": {"space_group": "Fm-3m", "cell": {"a": 8.489}, "sites": [["Ba", "8c", 0.25, 0.25, 0.25], ["Eu", "4a", 0, 0, 0], ["Sb", "4b", 0.5, 0.5, 0.5], ["O", "24e", 0.265, 0, 0]]}}, "values": {"volume_Å3_per_atom": 15.78, "density_g_per_cm3": 6.78, "band_gap_eV": 3.5, "least_direct_gap_eV": 3.53, "magnetic_order": "antiferromagnetic", "net_spin_moment_μB_per_formula_unit": 0.0, "largest_atomic_spin_moment_μB": 5.87}, "measured": ["Measured at an unlisted temperature, in space group Fm-3m: a = 8.489 Å (Zeitschrift für anorganische und allgemeine Chemie 510, 194, 1984; COD 1535913). The relaxed volume is 3.2% larger. The relaxed crystal is less symmetric than the measured one: its cell's shape differs by strains of up to 0.3%, and its atoms are displaced by up to 0.23 Å."], "notes_on_the_results": {"notes": ["Relaxed Ba₂EuSbO₆: space group C2/m, 10 atoms in the primitive cell, 15.78 Å³ per atom, 6.78 g/cm³", "The crystal began in space group Fm-3m with 10 atoms in the primitive cell, and lost some of that symmetry.", "Neighbours: Ba has 12 O at 2.82 to 3.26 Å [BaO₁₂ cuboctahedron]. Eu has 6 O at 2.30 Å [EuO₆ octahedron]. Sb has 6 O at 2.01 Å [SbO₆ octahedron]. O1 has 1 Sb at 2.01 Å, 1 Eu at 2.30 Å and 4 Ba (1 at 2.82, 2 at 3.05 and 1 at 3.26 Å). O2 has 1 Sb at 2.01 Å, 1 Eu at 2.30 Å and 4 Ba (2 at 2.91, 1 at 3.15 and 1 at 3.18 Å). The shortest Ba–Sb distance is 3.70 Å and Ba–Eu 3.71 Å.", "Elemental Sb couldn't be calculated in B3LYP, so there is no formation energy.", "A moment of about 6 μB marks Eu as trivalent, or nearly so. The real trivalent ion has no moment in its ground state, since its orbital moment, which is left out here, cancels its spin. Functionals also tend to put its one empty majority-spin 4f level too low, which can make a gap far too narrow.", "Magnetism: antiferromagnetic, with no net moment. Spins are opposed in half of the Eu–Eu pairs at 6.07 Å and in all at 8.56 Å. The spins form alternating (001) layers, 5.0 Å apart. The moments within atomic spheres, whose radii are about 0.4 of each atom's shortest bond and so grow with it, are Eu ±5.87 μB. r²SCAN searched the magnetic orders from 11 collinear starts, and its best with opposed spins was then relaxed in B3LYP, as were parallel spins. In B3LYP it lies 19.3 meV per Eu below them. In r²SCAN itself, the best order with opposed spins lies 0.2 meV per Eu above parallel spins.", "r²SCAN had relaxed the crystal to 15.43 Å³ per atom.", "Band gap (B3LYP): 3.50 eV, indirect. The least direct gap is 3.53 eV. That is in the zone of the magnetic cell, which is twice as large as the crystal's primitive cell and folds its bands. On this structure r²SCAN's gap is 0.58 eV, and its least direct gap is 0.68 eV."], "on_the_method": {"caveats": ["A moment of about 6 μB marks Eu as trivalent, or nearly so. The real trivalent ion has no moment in its ground state, since its orbital moment, which is left out here, cancels its spin. Functionals also tend to put its one empty majority-spin 4f level too low, which can make a gap far too narrow."]}}, "run_times": {"this_calculation": ["r²SCAN single point, 11 runs (spin-polarised): from 7 s (10 atoms, 4×4×4 k-mesh, light settings) to 63 s (20 atoms, 64 k-points, light settings) on 4 vCPUs (AMD EPYC), summing to 4.2 min.", "r²SCAN single point (20 atoms, 256 k-points, spin-polarised): 46 s on 16 vCPUs (AMD EPYC).", "r²SCAN relaxation, 2 runs (spin-polarised): 19 s (10 atoms, 6×6×6 k-mesh, 4 steps) and 47 s (20 atoms, 108 k-points, 5 steps) on 16 vCPUs.", "r²SCAN single point, 8 runs (spin-polarised): from 7 s (10 atoms, 4×4×4 k-mesh, light settings) to 17 s (20 atoms, 32 k-points, light settings) on 4 vCPUs (AMD EPYC), summing to 93 s.", "r²SCAN single point, 2 runs (20 atoms, 108 k-points, spin-polarised): 9 to 13 s each on 16 vCPUs (AMD EPYC).", "r²SCAN relaxation (10 atoms, 5×5×5 k-mesh, spin-polarised, 6 steps): 22 s on 16 vCPUs (Intel Xeon).", "B3LYP single point, 3 runs (spin-polarised): from 20 s (10 atoms, 4×4×4 k-mesh) to 43 s (20 atoms, 32 k-points) on 16 vCPUs, summing to 1.7 min.", "PBEsol+U single point, 4 runs (spin-polarised): from 6 s (10 atoms, 16 k-points) to 14 s (20 atoms, 15 k-points) on 4 vCPUs (AMD EPYC), summing to 38 s.", "PBEsol+U search for the lowest filling of the orbitals, 2 runs (spin-polarised, light settings): 14 s (10 atoms, 16 k-points) and 1.8 min (20 atoms, 15 k-points) on 4 vCPUs (AMD EPYC).", "B3LYP single point, 2 runs (spin-polarised): 42 s (10 atoms, 4×4×4 k-mesh) and 5.5 min (20 atoms, 32 k-points) on 16 vCPUs (AMD EPYC).", "B3LYP relaxation, 2 runs (spin-polarised): 57 s (10 atoms, 4×4×4 k-mesh, 5 steps) and 3.9 min (20 atoms, 32 k-points, 6 steps) on 16 vCPUs (AMD EPYC).", "r²SCAN single point with band energies, 2 runs (20 atoms, 108 k-points, spin-polarised): 15 s (bands at 47 k-points) and 37 s (bands at 141 k-points) on 16 vCPUs.", "B3LYP single point with band energies (20 atoms, 24 k-points, bands at 2 k-points, spin-polarised): 52 s on 16 vCPUs (AMD EPYC).", "Together these used 5.1 vCPU-hours."]}}